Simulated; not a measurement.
{"formula": "NaLi2Ba3H9", "space_group": "P-3m1", "property": "orbital make-up of the electronic states", "method": {"name": "r²SCAN, with Löwdin's projections of the states", "program": "our DFT code", "known_error": "In our tests on 61 crystals, our DFT code and VASP agreed within 0.05 eV on a centre and 1 point on a share nine times in ten, but another choice of orbitals often changes a share by 10 to 60% of itself, and typically moves a centre by 0.1 eV, or by 0.3 for an early metal's d and 0.7 for a metal's p."}, "notes": ["Our DFT code projects the states on free atoms' orbitals, made orthogonal by Löwdin's method, and our own script averages over energy, so counts and shares are approximate.", "A shell's centre is the mean energy of the middle 80% of its filled states, over all its element's atoms, and its marks are the means around their 10% and 90% points. Its count includes its share of the bonds, so a formally empty shell has one too.", "Energies are from the valence-band top, and states are counted down to −12 eV, or −17 for Ba 5p. A shell may have gaps between its marks, so its centre is a mean and needn't be a level. Weight in a distant band can pull a mark far out, and the centre too.", "The shares of the highest filled and the lowest empty state are means over any states that are degenerate with them. Those within 0.3 eV can differ, since a flatter band nearby can outweigh that state.", "The rest of the states lies in shells that aren't named, such as most elements' outer s, or in no orbital, as between the atoms. Most metals' empty p shells aren't projected on, so their neighbours' counts and shares take in part of that weight.", "The empty d shell of Ba is projected on for the shares, and not for the counts.", "The d shell of Ba is wide enough to take in part of the neighbours' states, so its weight in the filled states can be too high.", "These states are calculated without spin–orbit coupling, which would split Ba 5p.", "The remaining notes are on the crystal's structure and ground state.", "The gap in r²SCAN is typically 20 to 30% too narrow, by our tests."], "values": {"filled_shells": {"Ba 5p": {"electrons_per_atom": 6.0, "centre_eV": -12.24, "lower_mark_eV": -12.6, "upper_mark_eV": -11.8}, "H 1s": {"electrons_per_atom": 1.6, "centre_eV": -1.69, "lower_mark_eV": -2.8, "upper_mark_eV": -0.7}}, "shares_within_0.3_eV_of_the_valence_band_top_percent": {"H 1s": 89, "Ba 5d": 9, "the rest": 3}, "shares_within_0.3_eV_of_the_conduction_band_bottom_percent": {"Ba 5d": 82, "H 1s": 2, "the rest": 16}, "shares_of_the_highest_filled_state_percent": {"H 1s": 97, "the rest": 3}, "shares_of_the_lowest_empty_state_percent": {"Ba 5d": 82, "the rest": 18}}, "structure": {"cell": {"a": 5.757, "c": 7.065}, "sites": [["Na", "1a", 0, 0, 0], ["Li", "2d", "1/3", "2/3", 0.334], ["Ba", "1b", 0, 0, 0.5], ["Ba", "2d", "1/3", "2/3", 0.8263], ["H", "3f", 0.5, 0, 0.5], ["H", "6i", 0.1746, 0.8254, 0.1782]], "relaxed_in": "r²SCAN", "starting_structure": "a calculated one from the Alexandria database"}, "ground_state": {"method": "r²SCAN", "program": "our DFT code", "energy_above_hull_meV_per_atom": 9, "magnetic_order": "none"}, "notes_on_the_results": {"notes": ["The highest energy at which Ba 5p holds most of the states is −11.87 eV, and the next band begins 7.40 eV above that."]}, "run_times": {"this_property": ["Our DFT code, r²SCAN single point with density of states, 2 runs (15 atoms, 100 k-points, 968-point k-mesh for the density of states): 9 to 12 s each on 16 vCPUs (Intel Xeon).", "Of these, the runs added for the analysis of the shells (methods run: r²SCAN) used 2.4 vCPU-minutes.", "Of these, the runs added for the analysis of the band edges (methods run: r²SCAN) used 3.2 vCPU-minutes.", "A calculation may also rest on runs that weren't added for it."]}}